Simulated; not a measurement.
{"formula": "Rb2ZnP2Se6", "space_group": "P-1", "property": "relaxed structure and formation energy", "method": {"name": "r²SCAN+rVV10", "program": "dft"}, "notes": ["The hull is built from a list of measured and predicted phases of these elements, in the same method. Most of those were relaxed by a learned potential and then loosely by DFT, which in a few left the potential's cell as it was.", "A label such as Rb1 counts that element's sites, in the structure's order.", "Our list of phases has no other structure of this formula, so none was compared.", "The gap in r²SCAN+rVV10 is typically 20 to 30% too narrow, by our tests."], "values": {"formation_energy_eV_per_atom": -0.755, "energy_above_hull_meV_per_atom": 0, "cohesive_energy_eV_per_atom": 3.18, "band_gap_eV": 2.19, "gap_is_direct": true, "least_direct_gap_eV": 2.19, "density_g_per_cm3": 4.09, "volume_Å3_per_atom": 28.51, "magnetic_order": "none", "dimensions_of_bonding": 3, "is_polar": false, "nearest_neighbours_Å": {"P–Se": 2.13, "Zn–Se": 2.46, "Rb–Se": 3.45}, "neighbours": {"Rb1": "9 Se at 3.45 to 4.01 Å and 1 Zn at 3.84 Å [1 more Se at 4.30 Å]", "Rb2": "10 Se at 3.52 to 4.07 Å, 1 P at 3.79 Å and 1 Zn at 3.91 Å [1 more P at 4.20 Å]", "Zn": "4 Se (1 at 2.46, 2 at 2.47 and 1 at 2.49 Å) [ZnSe₄ tetrahedron, angles 100 to 122°]", "P1": "3 Se (1 at 2.13, 1 at 2.21 and 1 at 2.22 Å), 1 P at 2.27 Å and 1 Rb at 3.79 Å", "P2": "3 Se (1 at 2.15 and 2 at 2.21 Å) and 1 P at 2.27 Å", "Se1": "1 P at 2.15 Å and 4 Rb at 3.45 to 3.88 Å", "Se2, Se3, Se5 and Se6": "1 P at 2.21 to 2.22 Å, 1 Zn at 2.46 to 2.49 Å (P–Se–Zn 89 to 97°) and 3 Rb at 3.51 to 4.01 Å", "Se4": "1 P at 2.13 Å and 3 Rb (1 at 3.52, 1 at 3.54 and 1 at 4.07 Å)"}, "lowest_mixture_of_other_formulas": [{"formula": "Rb2P3Se6", "space_group": "Pca2_1", "share_of_atoms": 0.333, "formation_energy_eV_per_atom": -0.598, "structure_is_from": "the Materials Project"}, {"formula": "RbPSe3", "space_group": "P3_121", "share_of_atoms": 0.303, "formation_energy_eV_per_atom": -0.645, "structure_is_from": "the Materials Project"}, {"formula": "ZnSe", "space_group": "F-43m", "share_of_atoms": 0.182, "formation_energy_eV_per_atom": -0.828, "structure_is_from": "the Materials Project"}, {"formula": "Rb4P2Se6", "space_group": "P2_1/c", "share_of_atoms": 0.182, "formation_energy_eV_per_atom": -0.981, "structure_is_by_analogy": true}], "energy_above_that_mixture_meV_per_atom": -31}, "structure": {"cell": {"a": 7.59, "b": 7.443, "c": 12.711, "alpha": 105.68, "beta": 96.37, "gamma": 111.12}, "sites": [["Rb", "2i", 0.0888, 0.2364, 0.4076], ["Rb", "2i", 0.2035, 0.401, 0.1043], ["Zn", "2i", 0.4478, 0.0215, 0.7501], ["P", "2i", 0.3449, 0.8793, 0.9704], ["P", "2i", 0.4138, 0.829, 0.4592], ["Se", "2i", 0.1247, 0.7453, 0.3662], ["Se", "2i", 0.2074, 0.0103, 0.8663], ["Se", "2i", 0.2389, 0.8974, 0.1267], ["Se", "2i", 0.3244, 0.5832, 0.8806], ["Se", "2i", 0.4194, 0.7101, 0.6007], ["Se", "2i", 0.4062, 0.2553, 0.6539]], "relaxed_in": "r²SCAN+rVV10", "before_relaxation": {"source": "a calculated one from the Materials Cloud three-dimensional crystals database, as copied in the data set Massive Atomic Diversity", "space_group": "P-1", "cell": {"a": 7.356, "b": 7.802, "c": 12.427, "alpha": 106.61, "beta": 92.47, "gamma": 111.82}, "sites": [["Rb", "2i", 0.116, 0.2441, 0.4006], ["Rb", "2i", 0.2067, 0.419, 0.0979], ["Zn", "2i", 0.4326, 0.0337, 0.754], ["P", "2i", 0.3433, 0.8836, 0.9746], ["P", "2i", 0.405, 0.8376, 0.4606], ["Se", "2i", 0.1186, 0.7782, 0.3713], ["Se", "2i", 0.1877, 0.0106, 0.8827], ["Se", "2i", 0.2372, 0.8778, 0.1397], ["Se", "2i", 0.3337, 0.609, 0.8666], ["Se", "2i", 0.3848, 0.722, 0.6059], ["Se", "2i", 0.4071, 0.26, 0.6568]]}}, "notes_on_the_results": {"notes": ["DFT reaches this structure both by itself and after a learned potential has taken the relaxation's first steps. No distortion of lower symmetry was looked for, except any that an order of spins or orbitals brings, so the crystal may be unstable against one.", "Through its 4 Se, Zn shares corners with 4 P. Through its 3 Se, each P shares corners with 2 Zn. That count leaves out Rb.", "The formation energy is relative to bcc Rb, hcp Zn, black P (measured enthalpies usually start from red P or else from white P, which lies higher) and trigonal Se.", "No moments survive from a start with parallel spins.", "The band gap is direct, at Γ."], "on_the_method": {"known_error": "On compounds with a large volume per atom in our tests, it missed measured formation enthalpies by 0.06 eV per atom and volumes by 1.7% on average. Its competing phases and elements may have used any of our builds. Put on one zero, their energies agreed within 0.13 meV per atom in nine of ten, but about one magnetic run in fifty ended in another state."}}, "run_times": {"relaxation_and_ground_state": ["The learned potential PET-MAD, first guess at the structure, which DFT may not use (22 atoms): 18 s on 4 vCPUs (AMD EPYC).", "r²SCAN+rVV10 single point, 3 runs (22 atoms): from 16 s (18 k-points, spin-polarised) to 31 s (75 k-points) on 16 vCPUs (AMD EPYC), summing to 63 s.", "r²SCAN+rVV10 relaxation, 2 runs (22 atoms): 20 s (18 k-points, 7 steps) and 23 s (12 k-points, 6 steps) on 16 vCPUs (AMD EPYC).", "r²SCAN+rVV10 single point with band energies, 3 runs (22 atoms, 18 k-points): from 10 s (bands at 15 k-points) to 33 s (bands at 94 k-points) on 16 vCPUs (AMD EPYC), summing to 69 s.", "Together these used 48 vCPU-minutes."]}}